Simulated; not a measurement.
{"formula": "CoF3", "space_group": "C222", "property": "magnetic ground state among collinear orders", "method": {"name": "r²SCAN+U (U = 2.3 eV on Co)", "program": "dft", "known_error": "On oxides and halides with a U in our tests, it told rightly whether a magnet has a net moment or is an antiferromagnet in 158 of 184, missed measured ordered moments by 0.3 μB on average, and gave an order to 10 of 11 that really have none. Its competing phases and elements may have used any of our builds. Put on one zero, their energies agreed within 0.13 meV per atom in nine of ten, but about one magnetic run in fifty ended in another state."}, "notes": ["The moments are spins alone, and a site's is that within a sphere whose radius is about 0.4 of its atom's shortest bond.", "A label such as Co1 counts that element's sites, in the structure's order.", "In our tests on five chlorides and bromides, the gap in r²SCAN with a U was up to 1.5 eV too narrow. We have tested no fluoride, whose gap may be several eV too narrow.", "With a U, an order of the d orbitals can distort a crystal far more than it really does."], "caution": "Some of these results are doubtful; see the notes after them.", "structure": {"cell": {"a": 7.595, "b": 15.191, "c": 3.82}, "sites": [["Co", "4g", 0, 0.1246, 0], ["Co", "4g", 0, 0.375, 0], ["F", "2a", 0, 0, 0], ["F", "2b", 0, 0.5, 0], ["F", "4g", 0, 0.2451, 0], ["F", "4h", 0, 0.1204, 0.5], ["F", "4h", 0, 0.3718, 0.5], ["F", "8l", 0.2447, 0.3743, 0.9927]], "relaxed_in": "r²SCAN+U (U = 2.3 eV on Co)", "starting_structure": "a calculated one from the Materials Project"}, "values": {"magnetic_order": "antiferromagnetic", "kind_of_order_is_decided_in_this_method": true, "net_moment_μB_per_formula_unit": 0.0, "site_moments_μB": {"Co1": [3.08, -3.08], "Co2": [3.1, -3.1], "F3": [0.1, -0.1], "F6": [0.05, -0.05]}, "list_of_orders": [{"order": "the ground state's order (spins opposed in all of the Co1–Co1 pairs at 3.81 Å, all of the Co2–Co2 pairs at 3.81 Å, all of the Co1–Co2 pairs at 3.82 Å and all of the Co1–Co1 pairs at 3.83 Å)", "energy_meV_per_magnetic_atom": -218}, {"order": "spins opposed in all of the Co1–Co1 pairs at 3.81 Å, all of the Co2–Co2 pairs at 3.81 Å, 2/3 of the Co1–Co2 pairs at 3.82 Å and all of the Co1–Co1 pairs at 3.83 Å", "energy_meV_per_magnetic_atom": -186}, {"order": "spins opposed in none of the Co1–Co1 pairs at 3.81 Å, none of the Co2–Co2 pairs at 3.81 Å, all of the Co1–Co2 pairs at 3.82 Å and all of the Co1–Co1 pairs at 3.83 Å", "energy_meV_per_magnetic_atom": -182}, {"order": "parallel spins", "energy_meV_per_magnetic_atom": 0}]}, "ground_state": {"method": "r²SCAN+U", "program": "dft", "energy_above_hull_meV_per_atom": 23}, "notes_on_the_results": {"notes": ["By their coarse meshes of k-points, the list's energies can be several meV off.", "The crystal's structure is within 0.1 Å of space group Cmmm.", "The crystal's relaxation began in space group Cmmm with 16 atoms in the primitive cell, and didn't keep that symmetry.", "The crystal lies 23 meV per atom above another structure of this formula, in space group C2/c.", "Spins are opposed in all of the Co1–Co1 pairs at 3.79 Å and in all of the Co1–Co2 pairs at 3.80 Å. The pairs that F bridges at over 140° are Co–F–Co at 3.80 Å (178 to 180°) and 3.82 Å (176 to 177°), all opposed.", "This is the lowest state found from 27 collinear starts. The list's distances and energies, per Co, are from rougher runs with fewer k-points, on the structure relaxed from parallel spins. With the two compared states relaxed and with the full k-points, this state lies 223 meV per Co below parallel spins. The list leaves out further states, from −168 up.", "The electrons with a U may settle in several states, and this is the lowest that a search found in this cell. The orbitals with a U have less symmetry than the starting structure, and the atoms were free to follow."]}}